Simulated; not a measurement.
{"formula": "CaCo2Si4O12", "space_group": "C2", "property": "Bader charges", "method": {"name": "r²SCAN+U (U = 2.3 eV on Co), with Bader's analysis of the density", "program": "our DFT code", "known_error": "In our tests on over 100 crystals, our DFT code's and VASP's mean charges of an element differed by 0.01 e in the median, and by about 0.3 e at most, in perchlorates, where our DFT code's match a calculation with all the electrons."}, "notes": ["Sites are numbered by element in the order of the structure's list, and are given only where an element's atoms differ by 0.05 e or more.", "A Bader charge is not an oxidation state: in a salt it's usually smaller, and in an alloy it also counts how the atoms share the space.", "Our own script averages the atoms' charges, and gives any maximum of the density on a bond between two like atoms of a non-metal or metalloid to those atoms.", "The remaining notes are on the crystal's structure and ground state.", "In our tests on oxides, the gap in r²SCAN with a U missed measured ones by 0.5 eV on average, and was about as often too wide as too narrow.", "r²SCAN+U can choose the wrong magnetic order, or give one to a crystal that really has none."], "values": {"mean_charges_e": {"Ca": 1.63, "Co": 1.84, "Si": 3.33, "O": -1.55}, "charges_of_unlike_sites_e": {"O1": -1.51, "O2": -1.44, "O3": -1.52, "O4": -1.68, "O5": -1.48, "O6": -1.68}, "mean_basin_volumes_Å3": {"Ca": 11.2, "Co": 7.7, "Si": 2.8, "O": 14.4}}, "structure": {"cell": {"a": 9.598, "b": 8.795, "c": 5.267, "beta": 107.02}, "sites": [["Ca", "2a", 0, -0.0012, 0], ["Co", "2a", 0, 0.4107, 0], ["Co", "2b", 0, 0.2102, 0.5], ["Si", "4c", 0.2087, 0.7095, 0.0182], ["Si", "4c", 0.2093, 0.889, 0.5254], ["O", "4c", 0.1135, 0.2172, 0.889], ["O", "4c", 0.1139, 0.3726, 0.3773], ["O", "4c", 0.1345, 0.0532, 0.4419], ["O", "4c", 0.1447, 0.8175, 0.7546], ["O", "4c", 0.15, 0.5402, 0.9626], ["O", "4c", 0.1495, 0.7948, 0.2434]], "relaxed_in": "r²SCAN+U (U = 2.3 eV on Co)", "starting_structure": "a calculated one from the Alexandria database"}, "ground_state": {"method": "r²SCAN+U", "program": "our DFT code", "energy_above_hull_meV_per_atom": 73, "magnetic_order": "ferrimagnetic", "kind_of_order_is_decided_in_this_method": false}, "run_times": {"this_property": ["Our DFT code, r²SCAN+U single point with Bader charges (19 atoms, 175 k-points, spin-polarised): 62 s on 16 vCPUs (AMD EPYC)."]}}